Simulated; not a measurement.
{"formula": "Ni(NO3)2·4H2O", "space_group": "P-1", "property": "band gap and magnetic moments under pressure", "method": {"name": "r²SCAN+U+rVV10 (U = 2.4 eV on Ni), from cells of slightly less and more volume with the shape and atoms relaxed, at 0 K", "program": "dft", "known_error": "In our tests of r²SCAN on nine mostly stiff crystals without moments, the gap's dE/d ln V was on average 1.0 eV from the measured one and its dE/dP 7 meV per GPa, though a soft crystal's error per GPa can be many times that, and those tests say nothing of a magnet's slopes."}, "notes": ["Its molecules, chains or layers are only weakly bound to one another, so the modulus, and any slope per GPa, is rough.", "The remaining notes are on the crystal's structure and ground state.", "In our tests on oxides of divalent Mn or Ni, the gap in r²SCAN with a U was mostly too narrow, by up to 1.8 eV.", "r²SCAN+U+rVV10 can choose the wrong magnetic order, or give one to a crystal that really has none."], "caution": "The crystal's structure or ground state is in some doubt; see the notes after the results.", "structure": {"cell": {"a": 5.404, "b": 7.4, "c": 9.986, "alpha": 67.76, "beta": 78.6, "gamma": 78.42}, "sites": [["N", "2i", 0.1697, 0.2797, 0.0994], ["N", "2i", 0.3472, 0.2039, 0.4109], ["H", "2i", 0.0552, 0.7054, 0.4555], ["H", "2i", 0.2625, 0.3084, 0.7545], ["H", "2i", 0.2262, 0.7249, 0.2178], ["H", "2i", 0.2451, 0.6219, 0.1021], ["H", "2i", 0.2405, 0.8602, 0.4106], ["H", "2i", 0.3038, 0.9401, 0.7716], ["H", "2i", 0.2126, 0.5273, 0.7508], ["H", "2i", 0.4562, 0.9734, 0.8736], ["Ni", "1a", 0, 0, 0], ["Ni", "1h", 0.5, 0.5, 0.5], ["O", "2i", 0.0599, 0.666, 0.8746], ["O", "2i", 0.1588, 0.7327, 0.1318], ["O", "2i", 0.188, 0.1212, 0.391], ["O", "2i", 0.2275, 0.7325, 0.4063], ["O", "2i", 0.2397, 0.1199, 0.0696], ["O", "2i", 0.2637, 0.3305, 0.4753], ["O", "2i", 0.296, 0.0213, 0.8304], ["O", "2i", 0.3393, 0.3678, 0.1011], ["O", "2i", 0.3261, 0.4351, 0.7103], ["O", "2i", 0.4218, 0.8292, 0.626]], "relaxed_in": "r²SCAN+U+rVV10 (U = 2.4 eV on Ni)", "starting_structure": "a calculated one from the Materials Project"}, "values": {"gap_slope_with_pressure_meV_per_GPa": -70.8, "gap_slope_with_log_volume_eV": 2.03, "least_direct_gap_slope_with_log_volume_eV": 1.71, "log_moment_slope_with_log_volume": -0.02, "hydrostatic_bulk_modulus_GPa": 28.7}, "ground_state": {"method": "r²SCAN+U+rVV10", "program": "dft", "energy_above_hull_meV_per_atom": 0, "band_gap_eV": 3.74, "magnetic_order": "ferromagnetic", "kind_of_order_is_decided_in_this_method": false}, "notes_on_the_results": {"notes": ["With 2% less and more volume (steps of 0.02 in ln V), and the shape and atoms relaxed, in the same magnetic order, the pressure changes by +0.60 and −0.55 GPa, which is a bulk modulus of 28.7 GPa. Each 1% of volume changes a by 0.42%, b by 0.03% and c by 0.38%, and the angles too.", "The r²SCAN+U+rVV10 gap changes by −42 meV when squeezed and by +40 meV when stretched, so dE/d ln V is 2.03 eV and dE/dP is −70.8 meV per GPa.", "The least direct gap changes by −36 meV when squeezed and by +33 meV when stretched, so its dE/d ln V is 1.71 eV and its dE/dP is −59.4 meV per GPa.", "The integral of the spin density's size, which is 0.10 μB per atom, changes by +0.04% when squeezed and by −0.03% when stretched, so d ln m/d ln V is −0.02. The net moment doesn't change.", "The remaining notes are on the crystal's structure and ground state.", "The magnetic order is undecided, since the lowest states are too close to rank with confidence.", "The gap depends on the order: in r²SCAN+U+rVV10 and on the same k-points, another state, with opposed spins and no net moment, has a gap that is 0.10 eV wider."]}, "run_times": {"this_property": ["r²SCAN+U+rVV10 relaxation in a fixed cell, 9 runs (42 atoms, 120 k-points, spin-polarised): from 58 s (4 steps) to 3.3 min (6 steps) on 16 vCPUs, summing to 22 min.", "r²SCAN+U+rVV10 single point with band energies, 3 runs (42 atoms, 120 k-points, spin-polarised): from 47 s (bands at 38 k-points) to 1.7 min (bands at 75 k-points) on 16 vCPUs (Intel Xeon), summing to 3.5 min.", "Together these used 6.9 vCPU-hours."]}}